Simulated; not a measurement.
{"formula": "Na3Ca2UTe6", "space_group": "C2/m", "property": "magnetic ordering temperature, exchange couplings and magnons", "method": {"name": "r²SCAN+rVV10 fit to collinear orders' energies, with a classical Monte Carlo", "program": "The DFT code and UppASD 6.0.2", "known_error": "Our tests had too few crystals with such spins to give its error."}, "notes": ["The couplings are from the energies of collinear orders, with the relaxed crystal held. 10 runs were made, in cells of up to 24 atoms. The k-meshes have 12 to 18 points.", "The Curie–Weiss temperature is much rougher than an ordering temperature, and can have the wrong sign where couplings compete.", "With the same couplings, quantum spins S would have mean-field and Curie–Weiss temperatures (S + 1)/S times as large as these classical ones.", "The remaining notes are on the crystal's structure and ground state.", "A partly filled 5f shell has several states in r²SCAN, and a calculation can end in one that is up to 0.1 eV per atom above the lowest, with another gap and another ranking of the magnetic orders.", "The ground state's moments on uranium are the spins alone, without the orbital moments that spin–orbit coupling brings. The real moments on uranium, and their order, may be quite different, or they may vanish.", "With moments on an open 5f shell, the gap in r²SCAN+rVV10 was typically one to two thirds of HSE06's in our tests, both without spin–orbit coupling, which may narrow them.", "r²SCAN+rVV10 can choose the wrong magnetic order, or give one to a crystal that really has none."], "caution": "Some of these results are doubtful; see the notes after them.", "structure": {"cell": {"a": 7.718, "b": 13.366, "c": 7.805, "beta": 109.29}, "sites": [["Na", "2a", 0, 0, 0], ["Na", "4g", 0, 0.3302, 0], ["Ca", "4h", 0, 0.1665, 0.5], ["U", "2d", 0, 0.5, 0.5], ["Te", "4i", 0.2615, 0, 0.7353], ["Te", "8j", 0.238, 0.3408, 0.7372]], "relaxed_in": "r²SCAN+rVV10", "starting_structure": "a calculated one from the Alexandria database"}, "values": {"neel_temperature_K": null}, "ground_state": {"method": "r²SCAN+rVV10", "program": "dft", "energy_above_hull_meV_per_atom": 0, "magnetic_order": "antiferromagnetic"}, "notes_on_the_results": {"notes": ["The fit is too poor for any of the figures below to be given as a value. Such a misfit comes from couplings of more than two spins, from orbitals that are filled differently in different orders, or from longer couplings than could be fitted.", "They are fitted to E = −Σ J e·e over pairs of unit vectors, so a positive J favours parallel spins. There are 4 couplings, out to 9.0 Å, which take in those of longer bonds. Of the couplings, 3 are too small to tell from none, and taken as none. The fit misses the energies by 3.7 meV per spin, where those energies span 17 meV per spin. The spins are U 1.0 μB, as their shares of the net moment when all are parallel. Spin–orbit coupling is left out, and the functional describes the f moments of U badly, so what follows may be far from the truth.", "The chief couplings in meV, each with the first atom's number of such neighbours and how their spins lie: U–U −3.44 (4 at 7.72 Å, opposed).", "All of one atom's couplings add up to: U +13.7 meV. In such a sum each counts as positive where it favours this order. In the model, parallel spins lie 14 meV per spin above this order, with the structure held.", "In the model this order is stable against every small turn, so no spiral, canting or other order lies lower.", "In a classical Monte Carlo (UppASD) it orders at 22 K, against 53 K in mean field. In one direction its order has next to no stiffness, since its layers or chains are hardly coupled or since couplings cancel, and a lone layer or chain of such spins never quite orders. So the Monte Carlo's figure is only an estimate: the temperature at which the order spreads across the finite sample that was simulated, or across one of its layers. Whether and where the real crystal orders would depend on its anisotropy and on quantum fluctuations, which are left out. The Curie–Weiss temperature is −53 K for these classical spins.", "Magnons, by UppASD's linear spin-wave theory without anisotropy: their band is 27 meV wide, and long waves travel at 28 km/s in the fastest direction. The long waves' speed in the slowest direction couldn't be settled."]}, "run_times": {"this_property": ["r²SCAN+rVV10 single point, 10 runs (24 atoms, spin-polarised): from 7 s (12 k-points) to 33 s (18 k-points) on 16 vCPUs, summing to 2.9 min.", "UppASD, classical Heisenberg Monte Carlo temperature scan with the model's ground state and spin waves (2 spins and 4 couplings per cell, supercells of some thousands of spins): 17 s on 16 vCPUs (Intel Xeon).", "Together these used 51 vCPU-minutes."]}}